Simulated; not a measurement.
{"formula": "Pd3RhTe8", "space_group": "C2/m", "property": "Bader charges", "method": {"name": "r²SCAN+rVV10, with Bader's analysis of the density", "program": "our DFT code", "known_error": "In our tests on over 100 crystals, our DFT code's and VASP's mean charges of an element differed by 0.01 e in the median, and by about 0.3 e at most, in perchlorates, where our DFT code's match a calculation with all the electrons."}, "notes": ["A Bader charge is not an oxidation state: in a salt it's usually smaller, and in an alloy it also counts how the atoms share the space.", "Our own script averages the atoms' charges, and gives any maximum of the density on a bond between two like atoms of a non-metal or metalloid to those atoms.", "Electrons between the atoms, as in an electride, count as an atom's unless the density has a maximum there.", "The values leave out spin–orbit coupling."], "values": {"mean_charges_e": {"Pd": -0.17, "Rh": -0.2, "Te": 0.09}, "mean_basin_volumes_Å3": {"Pd": 18.3, "Rh": 17.7, "Te": 27.6}}, "structure": {"cell": {"a": 10.423, "b": 8.062, "c": 8.729, "beta": 126.95}, "sites": [["Pd", "2a", 0, 0, 0], ["Pd", "4f", 0.25, 0.25, 0.5], ["Rh", "2b", 0, 0.5, 0], ["Te", "4i", 0.2081, 0, 0.6707], ["Te", "4i", 0.2973, 0, 0.3338], ["Te", "8j", 0.0514, 0.2553, 0.8399]], "relaxed_in": "r²SCAN+rVV10", "starting_structure": "a calculated one from the Alexandria database"}, "ground_state": {"method": "r²SCAN+rVV10", "program": "our DFT code", "energy_above_hull_meV_per_atom": 1, "magnetic_order": "none"}, "run_times": {"this_property": ["Our DFT code, r²SCAN+rVV10 single point with Bader charges (12 atoms, 288 k-points): 25 s on 16 vCPUs (AMD EPYC)."]}}